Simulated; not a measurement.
{"formula": "LaY3Pd2", "space_group": "Pmc2_1", "property": "plasma frequency and Fermi velocity", "method": {"name": "r²SCAN", "program": "The DFT code and BoltzTraP2 26.3.1", "known_error": "In our tests on 28 metals, its plasma frequencies missed the measured ones by 13% in the median and were mostly too high, most of all in the magnets Fe and FeSn, at 1.7 and 2.6 times the measured."}, "notes": ["BoltzTraP2 interpolated the bands from 770 irreducible k-points. The sums over the Fermi surface are at 300 K, without spin–orbit coupling. The plasma frequency is Drude's, unscreened. All electrons are taken to have one mean free path λ, which isn't calculated. Correlations that make electrons heavier are left out."], "structure": {"cell": {"a": 5.002, "b": 8.863, "c": 7.166}, "sites": [["La", "2a", 0, 0.0825, 0], ["Y", "2a", 0, 0.3408, 0.3722], ["Y", "2b", 0.5, 0.1707, 0.6509], ["Y", "2b", 0.5, 0.4257, 0.0285], ["Pd", "2a", 0, 0.3412, 0.77], ["Pd", "2b", 0.5, 0.1689, 0.2609]], "relaxed_in": "r²SCAN", "starting_structure": "a calculated one from the Alexandria database"}, "values": {"plasma_frequency_eV": 2.13, "rms_fermi_velocity_1e5_m_per_s": 2.2, "resistivity_times_mean_free_path_1e-16_ohm_m2": 26.3, "lowest_plasma_frequency_eV": 1.76, "highest_plasma_frequency_eV": 2.58, "resistivity_times_mean_free_path_along_best_axis_1e-16_ohm_m2": 19.6, "resistivity_times_mean_free_path_along_worst_axis_1e-16_ohm_m2": 34.9}, "ground_state": {"method": "r²SCAN", "program": "dft", "energy_above_hull_meV_per_atom": 24, "magnetic_order": "none"}, "notes_on_the_results": {"notes": ["The plasma frequency is 2.58 eV along a, 1.97 along b and 1.76 along c, with a root mean square of 2.13. On their own k-mesh, these sums have 0.95 states per eV and atom at the Fermi level.", "The resistivity times λ is 19.6 × 10⁻¹⁶ Ω m² along a, 29.1 along b and 34.9 along c, with a harmonic mean of 26.3."]}, "run_times": {"this_property": ["r²SCAN single point with band energies, 7 runs (12 atoms, 144 k-points): from 20 s (bands at 52 k-points) to 69 s (bands at 770 k-points) on 16 vCPUs (AMD EPYC), summing to 4.7 min.", "BoltzTraP2, band interpolation and Boltzmann transport, 4 runs (12 atoms, 9 bands): from 3 s (52 irreducible k-points) to 5 s (770 irreducible k-points) on 4 vCPUs (AMD EPYC), summing to 14 s.", "Together these used 76 vCPU-minutes."]}}